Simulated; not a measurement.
{"formula": "Dy2Al3Si2", "space_group": "C2/m", "property": "surface energy and work function", "of": {"face": "(1 1 -2)", "termination": "Si, with Dy2Al3 at 0.48 Å beneath it as cut"}, "method": {"name": "r²SCAN on a slab", "program": "our DFT code", "known_error": "In our r²SCAN tests, work functions were 0.2 eV too low on average and up to 0.7 (37 faces of 16 crystals), and five elements' mean surface energies within 21% of measurement; compounds' are untested."}, "notes": ["The surface stress is rough: in our test on one face of a metal, it went from 0.8 to 1.9 N/m with the mesh and the thickness.", "The slab is bare and stoichiometric. A learned potential (PET-OMat) chose its cut and starting positions, from which r²SCAN relaxed it. A reconstruction may have been missed, and no other thickness was tried.", "The remaining notes are on the crystal's structure and ground state.", "Dy is calculated as trivalent, with its 4f electrons held in the core, so their moment and levels are left out. Its PAW file is pslibrary's, regenerated with an added f projector that was set by agreement with VASP."], "structure": {"cell": {"a": 10.131, "b": 4.033, "c": 6.587, "beta": 100.97}, "sites": [["Dy", "4i", 0.3801, 0, 0.6777], ["Al", "2a", 0, 0, 0], ["Al", "4i", 0.3064, 0, 0.132], ["Si", "4i", 0.0924, 0, 0.6408]], "relaxed_in": "r²SCAN", "starting_structure": "a measured one from the Crystallography Open Database", "slab": {"atoms": 35, "thickness_A": 12.7, "surface_cell": {"a": 5.45, "b": 9.64, "gamma": 82.2}}}, "values": {"surface_energy_J_per_m2": 1.14, "work_function_eV": 3.84, "tensile_surface_stress_averaged_over_directions_N_per_m": 0.8, "outer_atoms_move_out_from_slab_middle_A": {"Si": 0.06}}, "ground_state": {"method": "r²SCAN", "program": "our DFT code", "energy_above_hull_meV_per_atom": 0, "magnetic_order_without_4f_moments": "none"}, "notes_on_the_results": {"notes": ["The cut breaks 15.4 Dy–Al (3.01 to 3.53 Å), 7.7 Al–Si (2.60 to 2.70 Å), 7.7 Dy–Si (2.96 to 2.99 Å), 5.8 Al–Al (2.76 to 3.05 Å) and 1.9 Dy–Dy (3.68 Å) bonds per nm², for the two new faces together."]}, "run_times": {"this_property": ["The learned potential PET-OMat, first guess at the structure, which DFT may not use (7 atoms): 9 s on 4 vCPUs (Intel Xeon).", "The learned potential PET-OMat, screening and relaxations of candidate slabs, 3 runs (at most 112 atoms): from 32 s (1 face) to 3.5 min (15 faces) on 16 vCPUs (AMD EPYC), summing to 4.5 min.", "Our DFT code, r²SCAN relaxation in a fixed cell, 4 runs (cell with vacuum): from 13 s (14 atoms, 81 k-points, 5 steps) to 52 s (42 atoms, 24 k-points, 5 steps) on 16 vCPUs (AMD EPYC), summing to 2.5 min.", "Our DFT code, r²SCAN single point, 8 runs: from 12 s (14 atoms, 196 k-points, cell with vacuum) to 52 s (42 atoms, 54 k-points, cell with vacuum) on 16 vCPUs (AMD EPYC), summing to 4.0 min.", "Together these used 2.9 vCPU-hours.", "These runs were for 4 cuts of its faces together."]}}